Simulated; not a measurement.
{"formula": "ZnSc2S4", "space_group": "Fd-3m", "property": "the gap and the moments in a hybrid functional", "method": {"name": "a hybrid functional, starting from the crystal as relaxed in r²SCAN", "program": "dft", "settings": {"hybrid": "r2SCANh"}, "run_in": "r²SCANh", "as_run": ["The DFT code calculated the crystal as relaxed in r²SCAN, with no atom moved, in r²SCANh, which has 10% exact exchange at every range, with the rest of exchange and correlation from r²SCAN."], "in_general": "Bands and any moments are made self-consistent in the hybrid from the ground state's magnetic order, with atoms held and without spin–orbit coupling. The less a crystal screens, the more exact exchange it needs. In our tests against 125 nonmagnetic solids' measured gaps, HSE06 was mostly nearer where PBE0 gave under 5 eV, which averaged 0.5 too wide. PBE0 was nearer above. Beyond 6.5 eV both fell short. The DFT code gives the levels and the moments, and our own scripts find the band edges among them."}, "notes": ["The DFT code calculated the crystal as relaxed in r²SCAN, with no atom moved, in r²SCANh, which has 10% exact exchange at every range, with the rest of exchange and correlation from r²SCAN."], "structure": {"origin_choice": 2, "cell": {"a": 10.491}, "sites": [["Zn", "8a", 0.125, 0.125, 0.125], ["Sc", "16d", 0.5, 0.5, 0.5], ["S", "32e", 0.2545, 0.2545, 0.2545]], "relaxed_in": "r²SCAN", "starting_structure": "a calculated one from the Materials Project"}, "values": {"band_gap_by_r²SCANh_in_eV": 1.55}, "notes_on_the_results": {"notes": ["Band gap (r²SCANh): 1.55 eV, direct, at Γ. r²SCAN's own gap is 0.93 eV, and direct."]}, "run_times": {"this_calculation": ["r²SCANh single point (14 atoms, 4×4×4 k-mesh): 22 s on 16 vCPUs (AMD EPYC)."]}}